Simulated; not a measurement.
{"formula": "Sr2LaPtO6", "space_group": "P2_1/c", "property": "lattice thermal conductivity", "of": {"temperature_K": 600}, "method": {"name": "the phonons' Boltzmann equation with three-phonon, four-phonon and isotope scattering but none by electrons or spins, and wave-like tunnelling between branches, on forces from r²SCAN", "program": "The DFT code, phono3py 4.13 and FourPhonon 1.3, with our own scripts for the force constants", "known_error": "In our test on six metals, against the lattice's part in published calculations that have the electrons' scattering, three came within 15% and three were about 2 to 4 times too high, and four carbides and nitrides that we checked for their high values were 4 to 9 times too high."}, "notes": ["The crystal is taken as perfectly ordered, and any mixing of its elements on one kind of site, as in a solid solution, would usually lower the conductivity, and greatly if their masses differ widely.", "The conductivity is a mean over directions, for the perfect lattice as it is at 0 K, whether or not that survives to this temperature.", "The force constants were fitted to the forces in 66 randomly displaced supercells, without the long-range forces of Born charges, which need a gap.", "The forces are those of the ferromagnetic state that was calculated, at 0 K. Heat that the spins carry is left out, and so is their scattering of phonons. That scattering would lower the lattice's part, above all where the spins are disordered.", "In r²SCAN the crystal has no gap, or one of under 0.1 eV. Heat that electrons carry, which is most of a good metal's, is left out, and so is their scattering of phonons. In our test, InAs, InSb and black phosphorus, whose calculated gaps are under 0.1 eV, came within 13% of their measured conductivities. Cu, TiC and θ-TaN came within 15% of the lattice's part in published calculations that have that scattering, but W was 4 times as high. Al was about 2 to 3.5 times as high as published even without it. TiN, HfN, TaC and NbC, which were checked for their high values, were 4 to 9 times as high as published lattice parts.", "The strongest bonds set the cubic forces' share, which says little of a loosely held atom.", "The carriers' medians are weighted by the heat that each mode carries, and that of the free path needn't be the product of the other two. These medians follow whichever modes still carry the heat, so more scattering can raise them.", "Branches are counted from the lowest at each wavevector.", "The phonons' mesh has 315 wavevectors, and a listed mode's share of the heat is that of all its equivalent wavevectors together. The modes nearest Γ also stand for the longer waves that the mesh misses, so their shares, and those of the lowest frequencies, depend on the mesh.", "Tunnelling between branches is in the conductivity, and is left out of the shares of the heat and of the medians.", "The heat capacity and the diffusivity too are the vibrations' alone.", "The supercells' electrons are smeared by 0.2 eV, which weakens any anomaly that comes from the Fermi surface.", "Wavevectors q are in the reciprocal axes of the conventional cell.", "The values leave out spin–orbit coupling.", "The remaining notes are on the crystal's structure and ground state.", "Without a U, r²SCAN can turn an insulating oxide or halide with moments into a metal.", "The magnetic orders were compared without spin–orbit coupling, which is strong on Pt, and can change which is lowest.", "r²SCAN can give a metal moments that are too large, or that the real one lacks, and can choose the wrong order."], "caution": "Some of these results are doubtful; see the notes after them.", "values": {"conductivity_W_per_m_K": 1.4, "conductivity_by_axis_W_per_m_K": {"a": 1.3, "b": 1.3, "c": 1.4}, "principal_conductivities_W_per_m_K": [1.3, 1.3, 1.5], "isotopically_pure_conductivity_W_per_m_K": 1.4, "conductivity_in_100_nm_grains_W_per_m_K": 1.2, "conductivity_by_axis_within_one_100_nm_grain_W_per_m_K": {"a": 1.2, "b": 1.2, "c": 1.2}, "frequency_below_which_heat_is_carried_in_100_nm_grains_cm-1": {"50%": 56, "90%": 157}, "percent_of_heat_by_the_lowest_three_branches_in_100_nm_grains": 60, "lattice_thermal_diffusivity_mm2_per_s": 0.51, "isochoric_heat_capacity_MJ_per_m3_K": 2.66, "heat_carriers": {"median_free_path_nm": 8.6, "median_speed_km_per_s": 2.5, "median_lifetime_ps": 2.9, "percent_of_heat_capacity_that_carries_half_the_heat": 0.57}, "frequency_below_which_heat_is_carried_cm-1": {"50%": 48, "90%": 140}, "percent_of_heat_by_frequency_cm-1": {"0 to 50": 52, "50 to 100": 29, "100 to 150": 10, "150 to 200": 2, "200 to 250": 0, "250 to 300": 1, "300 to 350": 1, "over 350": 4}, "percent_of_heat_by_branch": {"1": 19, "2": 23, "3": 24, "4": 5, "5": 5, "6": 3, "7 to 60": 22}, "modes_that_carry_the_most_heat": [{"branch": 3, "at": "q = (0, 0, 1/5)", "equivalent_wavevectors": 2, "frequency_cm-1": 46, "speed_km_per_s": 5.4, "lifetime_ps": 7.4, "percent_of_heat": 3.8}, {"branch": 3, "at": "q = (1/9, 0, −1/5)", "equivalent_wavevectors": 2, "frequency_cm-1": 38, "speed_km_per_s": 5.0, "lifetime_ps": 8.7, "percent_of_heat": 3.7}, {"branch": 3, "at": "q = (1/9, 1/7, −1/5)", "equivalent_wavevectors": 4, "frequency_cm-1": 56, "speed_km_per_s": 4.7, "lifetime_ps": 4.5, "percent_of_heat": 3.2}, {"branch": 3, "at": "q = (0, 1/7, 0)", "equivalent_wavevectors": 2, "frequency_cm-1": 42, "speed_km_per_s": 5.1, "lifetime_ps": 6.1, "percent_of_heat": 3.2}, {"branch": 2, "at": "q = (0, 1/7, 0)", "equivalent_wavevectors": 2, "frequency_cm-1": 26, "speed_km_per_s": 3.0, "lifetime_ps": 14, "percent_of_heat": 2.6}, {"branch": 3, "at": "q = (1/9, 0, 0)", "equivalent_wavevectors": 2, "frequency_cm-1": 36, "speed_km_per_s": 4.6, "lifetime_ps": 6.8, "percent_of_heat": 2.5}, {"branch": 1, "at": "q = (1/9, 0, 0)", "equivalent_wavevectors": 2, "frequency_cm-1": 22, "speed_km_per_s": 3.0, "lifetime_ps": 15, "percent_of_heat": 2.3}, {"branch": 2, "at": "q = (1/9, 0, 0)", "equivalent_wavevectors": 2, "frequency_cm-1": 23, "speed_km_per_s": 3.0, "lifetime_ps": 14, "percent_of_heat": 2.1}], "heat_capacity_weighted_anharmonic_linewidth_percent_of_frequency": 7.7, "cubic_forces_at_classical_thermal_displacements_percent_of_harmonic": 21, "four_phonon_percent_of_heat_carrying_phonons_scattering": 15, "tunnelling_percent_of_conductivity": 35}, "structure": {"cell": {"a": 5.9, "b": 6.006, "c": 10.135, "beta": 124.49}, "sites": [["Sr", "4e", 0.2683, 0.0459, 0.7514], ["La", "2a", 0, 0, 0], ["Pt", "2d", 0.5, 0, 0.5], ["O", "4e", 0.1827, 0.0294, 0.2752], ["O", "4e", 0.2816, 0.6951, 0.0496], ["O", "4e", 0.3689, 0.2333, 0.0537]], "relaxed_in": "r²SCAN", "starting_structure": "a calculated one from the Alexandria database"}, "ground_state": {"method": "r²SCAN", "program": "dft", "energy_above_hull_meV_per_atom": 41, "magnetic_order": "ferromagnetic"}, "notes_on_the_results": {"notes": ["The direction of the lowest principal value lies along b.", "The conductivity would be 12% higher without four-phonon scattering, and unchanged in the relaxation-time approximation.", "Our own correction for the longest sound waves, which phono3py's mesh samples poorly, gives 11% of the conductivity.", "The grains' walls are taken to scatter every phonon. The conductivity in grains includes 0.48 W/(m K) of tunnelling, which was calculated again with the walls' scattering added to the modes' widths. The values by axis within one grain include tunnelling.", "Tunnelling isn't calculated again for the mean values without four-phonon scattering and with one isotope of each element, but is held at 0.48 W/(m K).", "By the fitted force constants, the lowest optical mode at Γ is 65 cm⁻¹, with 30% of its kinetic energy on Sr, 30% on La, 27% on Pt and 14% on O; and the lowest mode of the waves that double the cell, at q = (1/2, 0, 0), is 22 cm⁻¹, with 47% of its kinetic energy on Sr, 31% on La and 22% on O. Under 40 cm⁻¹ the fit can be off by tens of cm⁻¹, and can hide a weak instability. A mode can be low because its atoms are heavy, so these shares needn't show which atom is held most loosely. But a separate calculation by frozen waves gave 33 cm⁻¹ for the lowest mode of the waves that double the cell. So at least one of the two calculations is off there, and the conductivity may be too.", "At 600 K its phonons are strongly damped. Heat then also shifts their frequencies, which is left out, and can change the value by a third or more.", "A separate calculation of its harmonic spectrum, by frozen waves, found no imaginary mode at its own wavevectors.", "The remaining notes are on the crystal's structure and ground state.", "Spin–orbit coupling takes the ground state's density of states at the Fermi level from 0.36 to 0.50 per eV per atom.", "Spin–orbit coupling takes the ground state's largest spin moment from 0.35 to 0.21 μB."]}, "run_times": {"this_property": ["Drawing of randomly displaced supercells: 3 s on 4 vCPUs (AMD EPYC).", "r²SCAN single point, 74 runs (spin-polarised): from 42 s (60 atoms, 18 k-points) to 5.0 min (100 atoms, 16 k-points) on 16 vCPUs, summing to 2.2 h.", "phono3py and FourPhonon, phonon Boltzmann transport with three-phonon scattering and randomly sampled four-phonon processes, after a fit of force constants to given forces (20 atoms, 315 three-phonon q-points): 4.5 min on 16 vCPUs (Intel Xeon).", "Together these used 37 vCPU-hours."]}}